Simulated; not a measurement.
{"formula": "RbCuHfTe2Se", "space_group": "Cmcm", "property": "Bader charges", "method": {"name": "r²SCAN+rVV10, with Bader's analysis of the density", "program": "our DFT code", "known_error": "In our tests on over 100 crystals, our DFT code's and VASP's mean charges of an element differed by 0.01 e in the median, and by about 0.3 e at most, in perchlorates, where our DFT code's match a calculation with all the electrons."}, "notes": ["A Bader charge is not an oxidation state: in a salt it's usually smaller, and in an alloy it also counts how the atoms share the space.", "Our own script averages the atoms' charges, and gives any maximum of the density on a bond between two like atoms of a non-metal or metalloid to those atoms.", "The values leave out spin–orbit coupling.", "The remaining notes are on the crystal's structure and ground state.", "The ground state's two gaps alone don't show whether spin–orbit coupling has inverted the bands.", "r²SCAN+rVV10 puts Cu's and Ag's filled d levels too high, so such a compound's gap is typically 0.6 to 1.1 eV too narrow, and can close."], "values": {"mean_charges_e": {"Rb": 0.79, "Cu": 0.26, "Hf": 1.93, "Te": -0.96, "Se": -1.06}, "mean_basin_volumes_Å3": {"Rb": 26.8, "Cu": 14.5, "Hf": 14.4, "Te": 40.6, "Se": 29.4}}, "structure": {"cell": {"a": 4.047, "b": 15.787, "c": 10.413}, "sites": [["Rb", "4c", 0, 0.2653, 0.25], ["Cu", "4c", 0, 0.5324, 0.25], ["Hf", "4a", 0, 0, 0], ["Te", "8f", 0, 0.3734, 0.549], ["Se", "4c", 0, 0.9454, 0.25]], "relaxed_in": "r²SCAN+rVV10", "starting_structure": "a calculated one from the Open Quantum Materials Database"}, "ground_state": {"method": "r²SCAN+rVV10", "program": "our DFT code", "energy_above_hull_meV_per_atom": 8, "magnetic_order": "none"}, "run_times": {"this_property": ["Our DFT code, r²SCAN+rVV10 single point with Bader charges (12 atoms, 120 k-points): 56 s on 4 vCPUs (Intel Xeon)."]}}